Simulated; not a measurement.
{"formula": "Ca2Mg3Sn4", "space_group": "Cmce", "property": "relaxed structure and formation energy", "method": {"name": "r²SCAN", "program": "dft", "known_error": "On alloys and other crystals with few anions or none in our tests, it missed measured formation enthalpies by 0.05 eV per atom and volumes by 1.5% on average. Its competing phases and elements may have used any of our builds. Put on one zero, their energies agreed within 0.13 meV per atom in nine of ten, but about one magnetic run in fifty ended in another state."}, "notes": ["A learned potential took the relaxation's first steps, and DFT finished it. No distortion of lower symmetry was looked for, except any that an order of spins or orbitals brings, so the crystal may be unstable against one.", "The values with spin–orbit coupling rest on a further run, with no atom moved. All the others leave it out.", "The hull is built from a list of measured and predicted phases of these elements, in the same method. Most of those were relaxed by a learned potential and then loosely by DFT, which in a few left the potential's cell as it was.", "The states at the Fermi level are averaged over about 0.1 eV.", "A label such as Mg1 counts that element's sites, in the structure's order.", "The formation energy is relative to fcc Ca, hcp Mg and grey Sn.", "Our list of phases has no other structure of this formula, so none was compared.", "r²SCAN puts grey tin, the reference for Sn, about 0.1 eV per atom too far below white tin, the metal (against the real difference in Mehl et al., arXiv:2010.07168). So a metal's formation energy can be about 0.1 eV too high for each Sn atom, as our fit to measured intermetallics also finds, with a wide scatter. That changes its energy above the hull only where elemental Sn is a competing phase."], "values": {"formation_energy_eV_per_atom": -0.363, "energy_above_hull_meV_per_atom": 123, "cohesive_energy_eV_per_atom": 2.85, "band_gap_eV": 0.0, "states_at_fermi_level_per_eV_per_atom": 0.57, "unenhanced_sommerfeld_coefficient_mJ_per_K2_per_mol_of_atoms": 1.34, "density_g_per_cm3": 4.41, "volume_Å3_per_atom": 26.28, "magnetic_order": "none", "formation_energy_with_spin_orbit_eV_per_atom": -0.366, "band_gap_with_spin_orbit_eV": 0.0, "states_at_fermi_level_with_spin_orbit_per_eV_per_atom": 0.55, "dimensions_of_bonding": 3, "is_polar": false, "nearest_neighbours_Å": {"Mg–Sn": 2.82, "Ca–Sn": 3.46}, "neighbours": {"Ca": "8 Sn at 3.46 to 3.68 Å, 7 Mg at 3.62 to 4.05 Å and 1 Ca at 4.06 Å", "Mg1": "6 Sn (4 at 2.82 and 2 at 3.15 Å) and 4 Ca at 3.79 Å", "Mg2": "5 Sn (1 at 2.88, 2 at 2.95 and 2 at 3.04 Å), 2 Mg at 3.20 Å and 4 Ca (2 at 3.62 and 2 at 3.81 Å)", "Sn1": "3 Mg (2 at 2.82 and 1 at 2.88 Å), 2 Sn at 3.20 Å and 4 Ca (2 at 3.46 and 2 at 3.50 Å)", "Sn2": "5 Mg (2 at 2.95, 2 at 3.04 and 1 at 3.15 Å) and 4 Ca (2 at 3.46, 1 at 3.47 and 1 at 3.68 Å)"}, "lowest_mixture_of_other_formulas": [{"formula": "CaSn2", "space_group": "R-3m", "share_of_atoms": 0.333, "formation_energy_eV_per_atom": -0.548, "structure_is_by_analogy": true}, {"formula": "Mg2Sn", "space_group": "Fm-3m", "share_of_atoms": 0.333, "formation_energy_eV_per_atom": -0.26, "structure_is_from": "the Materials Project"}, {"formula": "CaMgSn", "space_group": "Pnma", "share_of_atoms": 0.333, "formation_energy_eV_per_atom": -0.65, "structure_is_from": "the Materials Project"}], "energy_above_that_mixture_meV_per_atom": 123}, "structure": {"cell": {"a": 6.393, "b": 17.043, "c": 8.684}, "sites": [["Ca", "8f", 0, 0.1105, 0.4127], ["Mg", "4a", 0, 0, 0], ["Mg", "8e", 0.25, 0.2821, 0.25], ["Sn", "8e", 0.25, 0.451, 0.25], ["Sn", "8f", 0, 0.1838, 0.0403]], "relaxed_in": "r²SCAN", "before_relaxation": {"source": "a calculated one from the Alexandria database", "space_group": "Cmce", "cell": {"a": 6.501, "b": 17.195, "c": 8.585}, "sites": [["Ca", "8f", 0, 0.1077, 0.4088], ["Mg", "4a", 0, 0, 0], ["Mg", "8e", 0.25, 0.2758, 0.25], ["Sn", "8e", 0.25, 0.4451, 0.25], ["Sn", "8f", 0, 0.1783, 0.0359]]}}, "notes_on_the_results": {"notes": ["No lower state came from starting with parallel or opposed spins."]}, "run_times": {"relaxation_and_ground_state": ["The learned potential PET-MAD, first guess at the structure, which DFT may not use (18 atoms): 10 s on 4 vCPUs (AMD EPYC).", "r²SCAN single point, 2 runs (18 atoms): 15 s (72 k-points, light settings) and 30 s (24 k-points, spin-polarised) on 4 vCPUs (AMD EPYC).", "r²SCAN single point, 8 runs: from 12 s (18 atoms, 72 k-points, spin-polarised, light settings) to 38 s (36 atoms, 36 k-points, spin-polarised, light settings) on 16 vCPUs, summing to 2.8 min.", "r²SCAN relaxation, 2 runs (18 atoms): 28 s (96 k-points, 7 steps) and 41 s (192 k-points, 5 steps) on 16 vCPUs (Intel Xeon).", "r²SCAN single point with band energies (18 atoms, 96 k-points, bands at 115 k-points): 35 s on 16 vCPUs (Intel Xeon).", "r²SCAN single point with density of states (18 atoms, 48 k-points, 384-point k-mesh for the density of states): 45 s on 16 vCPUs (Intel Xeon).", "r²SCAN+SOC single point with density of states (18 atoms, 48 k-points, 384-point k-mesh for the density of states): 1.8 min on 16 vCPUs (Intel Xeon).", "Together these used 1.9 vCPU-hours."]}}